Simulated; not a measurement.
{"formula": "(C2H6OS)(CHBr3)", "space_group": "Cc", "property": "electric field gradients and quadrupole couplings", "method": {"name": "r²SCAN+rVV10", "program": "dft", "known_error": "In our tests on 74 crystals, 83 quadrupole couplings of various elements lay typically 10% from the measured ones, and within 25% four times in five, though small ones can be far off."}, "notes": ["The gradients are for atoms at rest. Vzz is the tensor's principal value of largest size. A coupling is the size of eQVzz/h, for the isotope's tabulated quadrupole moment Q (Stone, IAEA, INDC(NDS)-0833, 2021). A site's number counts its element's sites in the structure's order.", "Our tests had no ²H. Where water or a CH₃, NH₃ or NH₄ group turns, a measured coupling is an average, and can be far smaller.", "The remaining notes are on the crystal's structure and ground state.", "In a crystal of molecules, the gap in r²SCAN+rVV10 was typically 35 to 45% narrower than by G₀W₀ in our tests."], "values": {"sites": {"C1": {"Vzz_1e21_V_per_m2": -4.26, "asymmetry": 0.12}, "C2": {"Vzz_1e21_V_per_m2": 2.1, "asymmetry": 0.09}, "C3": {"Vzz_1e21_V_per_m2": 2.07, "asymmetry": 0.15}, "H1": {"Vzz_1e21_V_per_m2": 2.76, "asymmetry": 0.03, "isotope": "2H", "quadrupole_coupling_size_MHz": 0.191, "highest_NQR_line_MHz": 0.145}, "H2": {"Vzz_1e21_V_per_m2": 2.82, "asymmetry": 0.03, "isotope": "2H", "quadrupole_coupling_size_MHz": 0.195, "highest_NQR_line_MHz": 0.148}, "H3": {"Vzz_1e21_V_per_m2": 2.76, "asymmetry": 0.03, "isotope": "2H", "quadrupole_coupling_size_MHz": 0.191, "highest_NQR_line_MHz": 0.144}, "H4": {"Vzz_1e21_V_per_m2": 2.79, "asymmetry": 0.03, "isotope": "2H", "quadrupole_coupling_size_MHz": 0.193, "highest_NQR_line_MHz": 0.146}, "H5": {"Vzz_1e21_V_per_m2": 2.73, "asymmetry": 0.03, "isotope": "2H", "quadrupole_coupling_size_MHz": 0.189, "highest_NQR_line_MHz": 0.143}, "H6": {"Vzz_1e21_V_per_m2": 2.5, "asymmetry": 0.02, "isotope": "2H", "quadrupole_coupling_size_MHz": 0.173, "highest_NQR_line_MHz": 0.13}, "H7": {"Vzz_1e21_V_per_m2": 2.76, "asymmetry": 0.03, "isotope": "2H", "quadrupole_coupling_size_MHz": 0.191, "highest_NQR_line_MHz": 0.145}, "O": {"Vzz_1e21_V_per_m2": 16.4, "asymmetry": 0.21, "isotope": "17O", "quadrupole_coupling_size_MHz": 10.2, "highest_NQR_line_MHz": 3.02}, "S": {"Vzz_1e21_V_per_m2": -19.7, "asymmetry": 0.33, "isotope": "33S", "quadrupole_coupling_size_MHz": 33.1, "highest_NQR_line_MHz": 16.8}, "Br1": {"Vzz_1e21_V_per_m2": 79.4, "asymmetry": 0.03, "Vzz_axis": "towards a neighbouring C", "isotope": "79Br", "quadrupole_coupling_size_MHz": 593, "highest_NQR_line_MHz": 296}, "Br2": {"Vzz_1e21_V_per_m2": 79.6, "asymmetry": 0.01, "Vzz_axis": "towards a neighbouring C", "isotope": "79Br", "quadrupole_coupling_size_MHz": 594, "highest_NQR_line_MHz": 297}, "Br3": {"Vzz_1e21_V_per_m2": 80.9, "asymmetry": 0.02, "Vzz_axis": "towards a neighbouring C", "isotope": "79Br", "quadrupole_coupling_size_MHz": 604, "highest_NQR_line_MHz": 302}}}, "structure": {"cell": {"a": 7.989, "b": 9.495, "c": 11.307, "beta": 94.44}, "sites": [["C", "4a", 0, 0.0252, 0], ["C", "4a", 0.0113, 0.3519, 0.7683], ["C", "4a", 0.374, 0.1077, 0.7364], ["H", "4a", 0.0359, 0.3653, 0.6754], ["H", "4a", 0.1068, 0.2865, 0.8147], ["H", "4a", 0.2499, 0.0609, 0.7411], ["H", "4a", 0.3728, 0.2184, 0.7612], ["H", "4a", 0.3876, 0.1944, 0.2761], ["H", "4a", 0.4127, 0.438, 0.428], ["H", "4a", 0.4174, 0.0956, 0.6479], ["O", "4a", 0.1891, 0.4178, 0.3251], ["S", "4a", 0.018, 0.4804, 0.3416], ["Br", "4a", 0.1085, 0.1423, 0.4436], ["Br", "4a", 0.1588, 0.1751, 0.0423], ["Br", "4a", 0.3676, 0.4819, 0.1321]], "relaxed_in": "r²SCAN+rVV10", "starting_structure": "a measured one from the Crystallography Open Database"}, "ground_state": {"method": "r²SCAN+rVV10", "program": "dft", "energy_above_hull_meV_per_atom": 209, "magnetic_order": "none"}, "notes_on_the_results": {"notes": ["By Löwdin's projections, Br1's p orbital along the axis of Vzz holds 1.16 electrons, and the two across it 1.95 each on average; Br2's p orbital along the axis of Vzz holds 1.17 electrons, and the two across it 1.95 each on average; Br3's p orbital along the axis of Vzz holds 1.14 electrons, and the two across it 1.94 each on average. These counts move charge from anions to cations, so they compare only between sites with like neighbours, and to about 0.03 electron. In our tests such counts followed large changes of a gradient, but not always those of about 10%.", "The remaining notes are on the crystal's structure and ground state.", "Its volume ends 8% smaller and its cell's c ends 6% shorter than in the measured structure from which it began. The calculation leaves out thermal and zero-point expansion."]}, "run_times": {"this_property": ["r²SCAN+rVV10 single point with electric field gradients (30 atoms, 96 k-points): 15 s on 16 vCPUs (AMD EPYC).", "r²SCAN+rVV10 single point (30 atoms, 96 k-points): 23 s on 16 vCPUs (AMD EPYC).", "Together these used 10 vCPU-minutes."]}}